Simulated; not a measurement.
{"formula": "LaBO3", "space_group": "Cmcm", "property": "elastic stiffness", "method": {"name": "r²SCAN, from the stresses under strains of about 1% with the atoms relaxed, at 0 K", "program": "dft", "known_error": "In our tests of r²SCAN on semiconductors and insulators without moments, the bulk modulus was typically 6% from the measured one (167 crystals), and the shear modulus 4%, mostly too high (57)."}, "notes": ["The constants are the independent ones, in Voigt's notation, with x along a and y in the plane of a and b.", "The first three moduli are a polycrystal's, as Hill's means of Reuss's and Voigt's bounds, and they give the sound speeds and the Debye temperature. The hydrostatic bulk modulus is a single crystal's, in the limit of zero pressure. The minimum conductivity is Cahill's estimate of what vibrations alone would carry in the same solid fully disordered, at high temperature, and isn't the crystal's.", "An elastically stable crystal can still have unstable vibrations.", "The remaining notes are on the crystal's structure and ground state.", "The gap in r²SCAN is typically 20 to 30% too narrow, by our tests."], "structure": {"cell": {"a": 11.957, "b": 6.905, "c": 9.17}, "sites": [["La", "4a", 0, 0, 0], ["La", "8e", 0.3287, 0, 0], ["B", "4c", 0, 0.4323, 0.25], ["B", "8g", 0.1155, 0.7805, 0.25], ["O", "4c", 0, 0.869, 0.25], ["O", "8f", 0, 0.3244, 0.114], ["O", "8g", 0.1028, 0.5628, 0.25], ["O", "16h", 0.1702, 0.1637, 0.6147]], "relaxed_in": "r²SCAN", "starting_structure": "a calculated one from the Alexandria database"}, "values": {"bulk_modulus_GPa": 148, "shear_modulus_GPa": 75.1, "young_modulus_GPa": 193, "poisson_ratio": 0.28, "elastically_stable": true, "elastic_constants_GPa": {"C11": 236, "C12": 75.6, "C13": 109, "C22": 233, "C23": 110, "C33": 293, "C44": 85.3, "C55": 75.1, "C66": 61.9}, "density_g_per_cm3": 5.2, "hydrostatic_bulk_modulus_GPa": 146, "bulk_modulus_bounds_GPa": [146, 150], "shear_modulus_bounds_GPa": [74.4, 75.7], "universal_anisotropy_index": 0.12, "bulk_over_shear_modulus": 1.97, "young_moduli_along_x_y_z_GPa": [189, 186, 216], "linear_compressibilities_along_x_y_z_per_TPa": [2.72, 2.76, 1.37], "longitudinal_sound_speed_km_per_s": 6.91, "transverse_sound_speed_km_per_s": 3.8, "mean_sound_speed_km_per_s": 4.23, "debye_temperature_K": 541, "minimum_lattice_thermal_conductivity_W_per_m_K": 1.5}, "measured": ["Measured on LaBO3 (high-temperature monoclinic, P21/m): density 5.12 g/cm³ (X-ray density).", "Measured on LaBO3 (high-temperature monoclinic, P21/m): density 5.06 g/cm³ (directly measured density)."], "ground_state": {"method": "r²SCAN", "program": "dft", "energy_above_hull_meV_per_atom": 27, "magnetic_order": "none"}, "notes_on_the_results": {"notes": ["The remaining notes are on the crystal's structure and ground state.", "The crystal lies 27 meV per atom above another structure of this formula, a measured one (COD 2208746) in space group Pnma."]}, "run_times": {"this_property": ["r²SCAN relaxation in a fixed cell for the elastic constants, 7 runs (30 atoms, 60 k-points): from 6 s (1 step) to 48 s (5 steps) on 16 vCPUs (AMD EPYC), summing to 2.5 min."]}}